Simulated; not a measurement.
{"formula": "CaCu6Sb4", "space_group": "P-6", "property": "Mössbauer parameters", "of": {"nucleus": "121Sb"}, "method": {"name": "r²SCAN", "program": "dft", "known_error": "In our tests its isomer shifts missed 16 measured ones by 0.5 mm/s on average, and its quadrupole couplings missed 83 measured ones of various elements, three of them Sb's, by 10% in the median."}, "notes": ["The parameters are for atoms at rest. Velocities are for the γ ray of 37.13 keV. The coupling is eQVzz, for the ground level's tabulated quadrupole moment Q of −543 mb (Stone, IAEA, INDC(NDS)-0833, 2021). A site's number counts its element's sites in the structure's order.", "The isomer shift is against InSb, from the density at the nucleus by a straight line that is fitted to the measured shifts of 16 sites. In our tests that line put InSb itself at +0.47 mm/s, and not at zero. How well it ranks similar crystals hasn't been tested.", "Spin–orbit coupling is left out, which can move the gradients at and beside Sb. In our tests it moved some heavy elements' by next to nothing, and Bi's in Bi₂Se₃ by over half."], "caution": "Some of these results are doubtful; see the notes after them.", "values": {"sites": {"Sb1": {"isomer_shift_mm_per_s": -1.1, "quadrupole_coupling_mm_per_s": 3.1, "Vzz_1e21_V_per_m2": -7.06, "asymmetry": 0, "Vzz_axis": "along c"}, "Sb2": {"isomer_shift_mm_per_s": -0.23, "quadrupole_coupling_mm_per_s": -4.27, "Vzz_1e21_V_per_m2": 9.75, "asymmetry": 0.5, "Vzz_axis": "at right angles to c"}}, "mean_isomer_shift_mm_per_s": -0.45}, "structure": {"cell": {"a": 7.567, "c": 4.08}, "sites": [["Ca", "1a", 0, 0, 0], ["Cu", "3j", 0.4885, 0.1165, 0], ["Cu", "3k", 0.1087, 0.411, 0.5], ["Sb", "1c", "1/3", "2/3", 0], ["Sb", "3k", 0.3697, 0.2762, 0.5]], "relaxed_in": "r²SCAN", "starting_structure": "a calculated one from the Alexandria database"}, "ground_state": {"method": "r²SCAN", "program": "dft", "energy_above_hull_meV_per_atom": 120, "magnetic_order": "none"}, "notes_on_the_results": {"notes": ["At Sb1, a coarser mesh of k-points changes the quadrupole coupling by 0.26 mm/s.", "By Löwdin's projections, Sb1's valence shell holds 1.81 s and 3.82 p electrons, of which the p orbital along the axis of Vzz holds 1.32 electrons, and the two across it 1.25 each on average; Sb2's valence shell holds 1.73 s and 3.85 p electrons, of which the p orbital along the axis of Vzz holds 1.22 electrons, and the two across it 1.32 each on average. These counts move charge from anions to cations, so they compare only between sites with like neighbours, and to about 0.03 electron. In our tests an imbalance of under 0.2 electron followed the gradient poorly. In a few test crystals an s electron was worth about −19 mm/s of shift, and a p electron +1."]}, "run_times": {"this_property": ["r²SCAN single point with electric field gradients (11 atoms, 1,200 k-points): 28 s on 16 vCPUs (AMD EPYC).", "r²SCAN single point with electric field gradients (11 atoms, 588 k-points): 1.7 min on 4 vCPUs (Intel Xeon).", "r²SCAN single point (11 atoms, 588 k-points): 2.4 min on 4 vCPUs (Intel Xeon).", "Together these used 24 vCPU-minutes."]}}